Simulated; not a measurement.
{"formula": "Sb2SeS2", "space_group": "R-3m", "property": "surface energy and band edges", "of": {"face": "(1 0 -1 4)", "termination": "Sb, with S at 0.79 Å beneath it as cut"}, "method": {"name": "r²SCAN+rVV10 on a slab, with HSE06 for the band edges that are marked so", "program": "dft", "known_error": "In our tests on ten faces, ionisation energies were on average 0.4 eV off in HSE06 and 0.8 in r²SCAN, and up to 1.1 and 1.7 too low (MgO), and seven faces' affinities 0.3 and 0.4 eV off on average, and up to 0.9 and 1.2; the surface energy is untested."}, "notes": ["The band edges are the crystal's own, and leave out the face's states in the gap.", "Layers, chains or molecules can stay where the learned potential left them, with forces under the limit, so the outer atoms' moves are unsure.", "The cut breaks 9.7 Sb–Se (2.98 Å) and 4.9 Sb–S (2.67 Å) bonds per nm², for the two new faces together.", "The slab is bare and stoichiometric. A learned potential (PET-OMat) chose its cut and starting positions, from which r²SCAN+rVV10 relaxed it, with its middle held. A reconstruction may have been missed.", "The remaining notes are on the crystal's structure and ground state.", "Without spin–orbit coupling, a narrow gap in r²SCAN+rVV10 of a compound of Sb, Te, Hg or Tl can be too wide as well as too narrow.", "With spin–orbit coupling a gap in r²SCAN+rVV10 is usually too narrow, so it needn't be nearer the real one than the gap without."], "caution": "Some of these results are doubtful; see the notes after them.", "values": {"surface_energy_J_per_m2": 0.33, "ionisation_energy_eV": 4.91, "electron_affinity_eV": 4.27, "ionisation_energy_hse06_eV": 5.02, "electron_affinity_hse06_eV": 4.14, "gap_at_face_eV": 0.44, "empty_surface_states_below_conduction_bottom_eV": 0.21, "tensile_surface_stress_averaged_over_directions_N_per_m": 0.1, "outer_atoms_move_out_from_slab_middle_A": {"Sb": -0.6}}, "structure": {"cell": {"a": 3.938, "c": 28.288}, "sites": [["Sb", "6c", 0, 0, 0.4013], ["Se", "3a", 0, 0, 0], ["S", "6c", 0, 0, 0.2158]], "relaxed_in": "r²SCAN+rVV10", "starting_structure": "a calculated one from the Open Quantum Materials Database", "slab": {"atoms": 35, "thickness_A": 21.5, "surface_cell": {"a": 3.94, "b": 10.47, "gamma": 90.0}}}, "ground_state": {"method": "r²SCAN+rVV10", "program": "dft", "energy_above_hull_meV_per_atom": 76, "magnetic_order": "none"}, "notes_on_the_results": {"notes": ["The values leave out spin–orbit coupling, which takes the crystal's gap from 0.65 to 0.54 eV, and can move both band edges.", "Another cut of this face, which the learned potential puts about as low or lower, wasn't calculated to the end or failed a check."]}, "run_times": {"this_property": ["The learned potential PET-OMat, first guess at the structure, which DFT may not use (5 atoms): 10 s on 4 vCPUs (AMD EPYC).", "The learned potential PET-OMat, screening and relaxations of candidate slabs, 3 runs (at most 128 atoms): from 55 s (1 face) to 2.2 min (14 faces) on 16 vCPUs (AMD EPYC), summing to 5.1 min.", "r²SCAN+rVV10 relaxation in a fixed cell (10 atoms, 36 k-points, cell with vacuum, 5 steps): 12 s on 4 vCPUs (AMD EPYC).", "r²SCAN+rVV10 relaxation in a fixed cell, 6 runs (cell with vacuum): from 8 s (15 atoms, 36 k-points, 2 steps) to 56 s (25 atoms, 18 k-points, 10 steps) on 16 vCPUs (AMD EPYC), summing to 4.0 min.", "r²SCAN+rVV10 single point, 7 runs: from 7 s (10 atoms, 25 k-points, cell with vacuum) to 23 s (25 atoms, 10 k-points, cell with vacuum) on 4 vCPUs (AMD EPYC), summing to 97 s.", "r²SCAN+rVV10 single point, 5 runs (24 k-points, cell with vacuum): from 15 s (25 atoms) to 27 s (35 atoms) on 16 vCPUs (AMD EPYC), summing to 1.7 min.", "r²SCAN+rVV10 single point with band energies, 3 runs (cell with vacuum): from 8 s (15 atoms, 64 k-points, bands at 16 k-points) to 57 s (35 atoms, 24 k-points, bands at 24 k-points) on 16 vCPUs (AMD EPYC), summing to 1.7 min.", "r²SCAN+rVV10 single point with band energies, 2 runs (5 atoms, bands at 1 k-point): 4 s (121 k-points) and 5 s (169 k-points) on 4 vCPUs (AMD EPYC).", "HSE06 single point with band energies (5 atoms, 121 k-points, bands at 5 k-points): 15 s on 16 vCPUs (AMD EPYC).", "HSE06 single point, 2 runs (cell with vacuum): 24 s (10 atoms, 25 k-points) and 56 s (25 atoms, 10 k-points) on 16 vCPUs (AMD EPYC).", "Together these used 3.9 vCPU-hours.", "These runs were for 4 cuts of its faces together."]}}